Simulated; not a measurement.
{"formula": "Sn2P2Se6", "space_group": "P2_1/c", "property": "the gap in a hybrid made for molecules, with unscreened exchange at long range", "method": {"name": "a long-range corrected hybrid, starting from the crystal as relaxed in r²SCAN+rVV10", "program": "dft", "settings": {"hybrid": "LC-wPBE"}, "run_in": "LC-ωPBE", "as_run": ["The DFT code calculated the crystal as relaxed in r²SCAN+rVV10, with no atom moved, in LC-ωPBE, which has no exact exchange at short range and 100% at long range, on PBE."], "in_general": "CAM-B3LYP (Yanai et al., 2004) and LC-ωPBE (Vydrov and Scuseria, 2006) lack a crystal's screening. Spin–orbit coupling and zero-point motion are left out. Allowing for those, in our tests CAM-B3LYP's gaps were 1 to 3 eV too wide in semiconductors and main-group oxides, and LC-ωPBE's 4 to 5, reaching 5 and 7 with partly filled d shells. CAM-B3LYP was within about 1 eV in alkali halides and alkaline-earth fluorides. The DFT code gives the levels and the moments. Our own scripts find the band edges, taking levels between the k-mesh's points from a like hybrid of shorter range."}, "notes": ["The DFT code calculated the crystal as relaxed in r²SCAN+rVV10, with no atom moved, in LC-ωPBE, which has no exact exchange at short range and 100% at long range, on PBE."], "values": {"band_gap_by_LC-ωPBE_in_eV": 5.81}, "structure": {"cell": {"a": 6.852, "b": 7.673, "c": 11.909, "beta": 124.36}, "sites": [["Sn", "4e", 0.2482, 0.128, 0.2891], ["P", "4e", 0.1224, 0.6062, 0.0673], ["Se", "4e", 0.1048, 0.1881, 0.9412], ["Se", "4e", 0.2912, 0.6985, 0.9646], ["Se", "4e", 0.3783, 0.0065, 0.7669]], "relaxed_in": "r²SCAN+rVV10", "starting_structure": "a measured one from the Crystallography Open Database"}, "notes_on_the_results": {"notes": ["Band gap (LC-ωPBE): 5.81 eV, indirect, from a point near k = (0, 0.3, 0) to a point near k = (0.42, 0.03, −0.76). The least direct gap is 6.05 eV, at a point near k = (0.43, 0.02, −0.7). r²SCAN+rVV10's own gap is 1.36 eV, and its least direct gap is 1.50 eV. Here k is in the reciprocal axes of the conventional cell."]}, "run_times": {"this_calculation": ["LC-ωPBE single point (20 atoms, 36 k-points): 4.5 min on 32 vCPUs (AMD EPYC).", "The DFT code, double-range-separated hybrid single point with band energies (20 atoms, 36 k-points, bands at 12 k-points): 5.5 min on 32 vCPUs (AMD EPYC).", "Together these used 5.3 vCPU-hours."]}}